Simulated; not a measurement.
{"formula": "Zr5FeSn3", "space_group": "P6_3/mcm", "property": "magnetic ordering temperature, exchange couplings and magnons", "method": {"name": "r²SCAN linear response, with a classical Monte Carlo", "program": "The DFT code and UppASD 6.0.2"}, "notes": ["The spins are turned slightly, with all the electrons free to relax, and the energy is mapped on E = −Σ J e·e over pairs of unit vectors, so a positive J favours parallel spins.", "The magnons are from linear spin-wave theory without anisotropy, and the long waves depend too much on distant couplings to be settled. The higher magnons would be broadened by the electrons' spin flips.", "The response is on a k-mesh of 324 points, with 192 empty bands and a smearing of 0.1 eV.", "The Curie–Weiss temperature is much rougher than an ordering temperature, and can have the wrong sign where couplings compete.", "A coupling's neighbours are the number of such pairs that an atom of its first site has, on average.", "An element's sites are numbered as they come in the structure.", "The values leave out spin–orbit coupling.", "The remaining notes are on the crystal's structure and ground state.", "r²SCAN puts the magnetic metals Cr, Fe and Co too low in energy beside many of their compounds, so one that has been made can seem unstable, most of all where that element is among its competing phases.", "r²SCAN can give a metal moments that are too large, or that the real one lacks, and can choose the wrong order."], "caution": "Some of these results are doubtful; see the notes after them.", "structure": {"cell": {"a": 8.67, "c": 5.869}, "sites": [["Zr", "4d", "1/3", "2/3", 0], ["Zr", "6g", 0.2582, 0, 0.25], ["Fe", "2b", 0, 0, 0], ["Sn", "6g", 0.6122, 0, 0.25]], "relaxed_in": "r²SCAN", "starting_structure": "a guess, made by putting other elements into a known structure and scaling its cell"}, "values": {"curie_temperature_K": 293, "mean_field_temperature_K": 502, "curie_weiss_temperature_K": 502, "model_keeps_the_order": true, "magnon_bandwidth_meV": 195, "mean_spins_within_spheres_μB": {"Fe": 2.42}, "chief_couplings": [{"pair": "Fe–Fe", "distance_Å": 2.93, "neighbours": 2, "J_meV": 45.6}, {"pair": "Fe–Fe", "distance_Å": 5.87, "neighbours": 2, "J_meV": 2.7}, {"pair": "Fe–Fe", "distance_Å": 8.8, "neighbours": 2, "J_meV": 7.2}, {"pair": "Fe–Fe", "distance_Å": 9.15, "neighbours": 12, "J_meV": 1.6}]}, "ground_state": {"method": "r²SCAN", "program": "dft", "energy_above_hull_meV_per_atom": 26, "magnetic_order": "ferromagnetic"}, "notes_on_the_results": {"notes": ["In this calculation it is a metal. The moment on Zr2 (0.25 μB) counts as induced, and not as a spin.", "All of one atom's couplings add up to: Fe +130 meV. The model fades them out between 7 and 14 Å, and each sum is of the faded ones, though the chief couplings are given whole.", "In the model this order is stable against every small turn, so no spiral, canting or other order lies lower.", "The order's stiffness depends on distant couplings, which fade out of the model between 7 and 14 Å, so the Monte Carlo's figure is rough."]}, "run_times": {"this_property": ["r²SCAN single point (18 atoms, 45 k-points, spin-polarised, light settings): 24 s on 4 vCPUs (Intel Xeon).", "r²SCAN single point with exchange couplings (18 atoms, 324 k-points, spin-polarised): 31 min on 16 vCPUs (Intel Xeon).", "UppASD, classical Heisenberg Monte Carlo temperature scan with the model's ground state and spin waves (2 spins and 50 couplings per cell, supercells of some thousands of spins): 37 s on 16 vCPUs (AMD EPYC).", "Together these used 8.5 vCPU-hours."]}}